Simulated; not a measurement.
{"formula": "CsMo(SO4)2", "space_group": "P-3", "property": "electric field gradients and quadrupole couplings", "method": {"name": "r²SCAN+U (U = 2.7 eV on Mo)", "program": "dft", "known_error": "In our tests on 74 crystals, none a known magnet or with a U, 83 quadrupole couplings lay typically 10% from the measured ones, but small ones can be far off, and in four salts with nearly degenerate d orbitals Fe's Mössbauer splittings were mostly 1.6 to 3 times too large."}, "notes": ["The gradients are for atoms at rest. Vzz is the tensor's principal value of largest size. A coupling is the size of eQVzz/h, for the isotope's tabulated quadrupole moment Q (Stone, IAEA, INDC(NDS)-0833, 2021). A site's number counts its element's sites in the structure's order.", "The gradients are those of the magnetic state, whose order, uneven filling of the orbitals or slight distortion can give a site a gradient or an asymmetry that the structure's symmetry forbids. Where it makes a site's atoms differ, the largest is given. An NQR line leaves out the hyperfine field of that order, which would split it.", "The remaining notes are on the crystal's structure and ground state.", "The gap in r²SCAN+U may be too narrow, but a U on Mo or W can also open a gap in a crystal that is really a metal.", "r²SCAN+U can choose the wrong magnetic order, or give one to a crystal that really has none."], "caution": "The crystal's structure or ground state is in some doubt; see the notes after the results.", "values": {"sites": {"Cs": {"Vzz_1e21_V_per_m2": 5.86, "asymmetry": 0.0, "isotope": "133Cs", "quadrupole_coupling_size_MHz": 0.486, "highest_NQR_line_MHz": 0.104}, "Mo": {"Vzz_1e21_V_per_m2": -1.81, "asymmetry": 0.0, "isotope": "95Mo", "quadrupole_coupling_size_MHz": 0.965, "highest_NQR_line_MHz": 0.289}, "S": {"Vzz_1e21_V_per_m2": -3.13, "asymmetry": 0.0, "isotope": "33S", "quadrupole_coupling_size_MHz": 5.25, "highest_NQR_line_MHz": 2.63}, "O1": {"Vzz_1e21_V_per_m2": 12.9, "asymmetry": 0.0, "Vzz_axis": "along c (towards a neighbouring S)", "isotope": "17O", "quadrupole_coupling_size_MHz": 8.0, "highest_NQR_line_MHz": 2.4}, "O2": {"Vzz_1e21_V_per_m2": 14.6, "asymmetry": 0.19, "Vzz_axis": "towards a neighbouring S", "isotope": "17O", "quadrupole_coupling_size_MHz": 9.02, "highest_NQR_line_MHz": 2.69}}}, "structure": {"cell": {"a": 4.967, "c": 8.938}, "sites": [["Cs", "1a", 0, 0, 0], ["Mo", "1b", 0, 0, 0.5], ["S", "2d", "1/3", "2/3", 0.3014], ["O", "2d", "1/3", "2/3", 0.139], ["O", "6g", 0.0683, 0.3701, 0.3576]], "relaxed_in": "r²SCAN+U (U = 2.7 eV on Mo)", "starting_structure": "a calculated one from the Alexandria database"}, "ground_state": {"method": "r²SCAN+U", "program": "dft", "energy_above_hull_meV_per_atom": 0, "magnetic_order": "ferromagnetic", "kind_of_order_is_decided_in_this_method": false}, "notes_on_the_results": {"notes": ["By Löwdin's projections, O1's p orbital along the axis of Vzz holds 1.44 electrons, and the two across it 1.75 each on average; O2's p orbital along the axis of Vzz holds 1.44 electrons, and the two across it 1.79 each on average. These counts move charge from anions to cations, so they compare only between sites with like neighbours, and to about 0.03 electron. In our tests such counts followed large changes of a gradient, but not always those of about 10%.", "The remaining notes are on the crystal's structure and ground state.", "The magnetic order is undecided, since the lowest states are too close to rank with confidence."]}, "run_times": {"this_property": ["r²SCAN+U single point with electric field gradients (12 atoms, 288 k-points, spin-polarised): 11 s on 16 vCPUs (Intel Xeon).", "r²SCAN+U single point (12 atoms, 288 k-points, spin-polarised): 16 s on 16 vCPUs (Intel Xeon).", "Together these used 7.2 vCPU-minutes."]}}